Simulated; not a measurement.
{"formula": "Rb2CaI2Br2", "space_group": "I4/mmm", "property": "band gap", "method": {"name": "HSE06, without phonons or spin–orbit coupling, but for the values that name the coupling", "program": "dft"}, "notes": ["The change that spin–orbit coupling makes to the gap is from HSE06 made self-consistent with it.", "Coordinates of k are in the reciprocal axes of the conventional cell."], "values": {"band_gap_eV": 4.98, "gap_type": "indirect, but nearly direct", "valence_top_at": "zone-boundary point k = (0.5, 0.5, 0)", "conduction_bottom_at": "Γ", "least_direct_gap_eV": 5.01, "least_direct_gap_at": "Γ", "band_gap_with_spin_orbit_eV": 4.69, "gap_type_with_spin_orbit": "direct, or nearly so", "least_direct_gap_with_spin_orbit_eV": 4.69}, "structure": {"cell": {"a": 5.582, "c": 18.363}, "sites": [["Rb", "4e", 0, 0, 0.3655], ["Ca", "2a", 0, 0, 0], ["I", "4e", 0, 0, 0.1689], ["Br", "4c", 0, 0.5, 0]], "relaxed_in": "r²SCAN+rVV10", "starting_structure": "a calculated one from the Alexandria database"}, "ground_state": {"method": "r²SCAN+rVV10", "program": "dft", "energy_above_hull_meV_per_atom": 7, "band_gap_eV": 4.54, "band_gap_with_spin_orbit_eV": 4.27, "magnetic_order": "none"}, "notes_on_the_results": {"on_the_method": {"known_error": "In our tests on ten ionic halides to which it gave 4 to 6 eV, HSE06 was 1.1 to 2.6 eV narrower than the measured band gap."}}, "run_times": {"this_property": ["HSE06 single point with band energies, 2 runs (7 atoms): 7 s (3×3×3 k-mesh, bands at 1 k-point) and 11 s (25 k-points, bands at 5 k-points) on 16 vCPUs.", "HSE06+SOC single point with band energies (7 atoms, 3×3×3 k-mesh, bands at 1 k-point): 37 s on 16 vCPUs (AMD EPYC).", "Together these used 15 vCPU-minutes."]}}